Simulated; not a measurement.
{"material": "amorphous Ga₂₈Ge₆Se₄₅Te₂₁", "family": "infrared chalcogenide glasses", "design": {"base": "Se", "second": "Te", "second_percent": 21, "third": "Ge", "third_percent": 6, "fourth": "Ga", "fourth_percent": 28}, "nominal_atomic_percent": {"Ga": 28.0, "Ge": 6.0, "Se": 45.0, "Te": 21.0}, "method": "One cell of this glass, which learned potentials quenched from the melt and DFT then relaxed. One cell's values scatter about the glass's. The melts were cooled under a load, which was chosen to bring six trial glasses near their measured densities. So fast a quench leaves more disorder than a real glass has, and the composition may really crystallise or unmix. VASP then calculated the cells in r²SCAN+rVV10 at one k-point, without spin. A cell counts as relaxed if no force is over 0.15 eV/Å. A learned potential proposes how the ions follow a strain or a field, and directions in which it slides are pinned. That can leave one cell's modulus a fifth too high. The moduli are Voigt's averages, an upper bound. Neighbours are counted within 0.4 Å of the sum of their covalent radii but not across four-membered rings, and their means are over the atoms. The mean bond length averages each kind of bond's median. The formation energy is from the elements' crystals and molecules, whose runs had their own cutoff and k-meshes, with no correction. The electrons' responses are plain r²SCAN's. The spectrum is of independent electrons on a finer mesh, with the empty bands raised by HSE06's shift. Tauc's line is fitted where α is 100,000 to 400,000 per cm. The index is at 1550 nm, from that spectrum alone. The index leaves out the defects' absorption, below the Tauc gap or under 0.25 eV in r²SCAN. A nearly gapless cell's index can be a fifth from the others'.", "check_against_measurements": {"summary": "Against measurements on chalcogenide films and glasses, this method's mean error, and its root-mean-square error in a change, were: density 3% low and 4% (32 cases, and 1 with no value); Young's modulus 14% low and 20% (32 cases); index 7% high and 11% (18 cases); dielectric constant κ 4% high and 24% (8 cases, and 2 with no value); Tauc gap 22% low and 29% (27 cases). Over amorphous materials of all sorts, they were 1% high and 2% for 50 bond lengths, and 1% high and 13% for 53 coordination numbers. Between like materials the Tauc gap did no better than predicting no change. There were too few cases to judge dielectric constant κ. No formation energy or thermal conductivity was compared.", "properties": {"density": {"bar": "met", "least_change_taken_as_resolved": "10%"}, "Young's modulus": {"bar": "missed, with an error in a change of 20%, against a bar of 13% and 44% for predicting no change", "least_change_taken_as_resolved": "22%"}, "refractive index": {"bar": "missed, with an error in a change of 11%, against a bar of 3.5% and 22% for predicting no change", "least_change_taken_as_resolved": "13%"}, "mean bond length": {"bar": "missed, with an error in a change of 2.7% among films, against a bar of 2% and 22% for predicting no change", "least_change_taken_as_resolved": "4%"}, "mean coordination number": {"bar": "missed, with an error in a change of 13% (15% among films), against a bar of 10% and 69% for predicting no change", "least_change_taken_as_resolved": "17%"}}, "failed": {"Tauc gap, between like materials": "an error in a change of 29%, against a bar of 9% and 24% for predicting no change"}}, "atoms_in_the_cell": {"Ga": 28, "Ge": 6, "Se": 45, "Te": 21}, "density_g_per_cm3": 4.908, "youngs_modulus_gpa": 29.227, "mean_coordination": 2.96, "mean_bond_length_angstrom": 2.507, "formation_energy_ev_per_atom": -0.385, "bulk_modulus_gpa": 19.609, "shear_modulus_gpa": 11.676, "failures": [], "structure_from_the_learned_potential": {"cubic_cell_side_angstrom": 14.25, "positions_angstrom": {"Ga": [[11.287, 13.893, 13.856], [9.701, 6.018, 8.155], [10.901, 10.934, 12.987], [2.746, 5.413, 11.718], [5.92, 5.231, 5.705], [3.165, 7.59, 4.598], [8.552, 12.461, 11.498], [2.524, 11.391, 8.571], [5.977, 5.461, 9.85], [2.309, 10.836, 2.373], [9.25, 2.98, 0.679], [1.178, 2.933, 13.122], [1.106, 13.907, 6.321], [7.349, 1.528, 4.908], [9.365, 9.218, 9.559], [0.538, 10.386, 5.515], [6.039, 3.588, 2.271], [8.527, 10.01, 3.329], [0.099, 6.661, 5.999], [6.883, 5.209, 13.164], [8.205, 6.586, 1.414], [10.545, 2.639, 7.038], [14.089, 12.558, 0.655], [12.525, 2.208, 1.155], [1.433, 0.446, 10.199], [4.769, 2.373, 11.78], [0.448, 5.063, 1.957], [8.338, 13.87, 8.296]], "Ge": [[0.03, 6.618, 12.82], [13.339, 7.737, 2.883], [4.519, 13.863, 10.368], [5.959, 10.786, 9.526], [3.769, 2.261, 4.87], [13.778, 2.614, 7.605]], "Se": [[7.498, 9.71, 8.162], [0.122, 10.357, 1.511], [14.106, 0.174, 8.44], [12.427, 14.053, 1.768], [0.368, 4.598, 11.488], [9.237, 12.59, 13.871], [4.231, 3.832, 6.573], [4.003, 9.57, 9.048], [8.193, 1.788, 7.182], [2.781, 10.059, 4.678], [3.616, 5.387, 9.55], [10.448, 11.147, 10.567], [5.362, 0.173, 12.471], [7.45, 3.892, 4.243], [0.658, 2.747, 1.245], [12.867, 12.371, 12.744], [2.544, 12.521, 10.76], [0.369, 0.925, 12.254], [13.154, 8.662, 5.25], [5.249, 0.426, 4.902], [9.205, 5.243, 13.876], [13.349, 6.09, 8.141], [1.446, 1.743, 5.135], [10.67, 8.21, 7.923], [5.867, 13.006, 8.544], [1.935, 13.672, 0.417], [8.743, 8.176, 4.826], [7.134, 6.027, 7.841], [8.617, 0.216, 3.317], [6.569, 11.106, 11.774], [13.792, 12.491, 5.166], [5.492, 7.182, 4.391], [8.815, 0.303, 10.491], [12.99, 5.904, 0.381], [5.894, 5.785, 1.086], [12.34, 1.671, 5.823], [7.085, 2.005, 0.801], [3.14, 12.891, 6.873], [2.264, 7.412, 12.923], [3.506, 3.702, 13.338], [10.509, 4.874, 6.277], [3.737, 3.222, 2.702], [6.809, 3.592, 11.304], [2.538, 13.212, 2.653], [2.317, 6.892, 6.691]], "Te": [[13.352, 5.082, 4.189], [12.907, 8.29, 11.395], [10.822, 11.192, 2.99], [8.13, 9.171, 0.743], [11.095, 2.124, 13.129], [9.103, 11.877, 6.767], [9.963, 6.531, 3.305], [5.718, 12.073, 1.56], [11.555, 2.53, 9.431], [6.499, 11.417, 4.097], [6.295, 7.396, 11.681], [10.803, 3.3, 2.73], [10.358, 4.89, 10.416], [9.037, 7.599, 11.539], [10.446, 13.385, 4.729], [0.059, 10.441, 8.221], [0.559, 7.792, 9.31], [10.921, 8.954, 0.429], [4.24, 9.909, 0.82], [3.58, 1.877, 9.443], [1.909, 7.187, 2.294]]}}, "structure_relaxed_by_dft": {"cubic_cell_side_angstrom": 14.288, "positions_angstrom": {"Ga": [[11.271, 13.952, 13.882], [9.703, 5.996, 8.2], [10.881, 10.958, 13.037], [2.751, 5.408, 11.71], [5.976, 5.227, 5.716], [3.168, 7.523, 4.63], [8.567, 12.504, 11.468], [2.569, 11.425, 8.567], [5.987, 5.46, 9.863], [2.291, 10.615, 2.407], [9.241, 3.013, 0.702], [1.186, 2.936, 13.165], [1.17, 13.953, 6.28], [7.414, 1.549, 4.796], [9.418, 9.198, 9.606], [0.51, 10.491, 5.575], [6.032, 3.632, 2.292], [8.5, 10.131, 3.383], [0.072, 6.686, 5.994], [6.888, 5.214, 13.196], [8.116, 6.628, 1.502], [10.564, 2.637, 7.059], [14.139, 12.606, 0.643], [12.523, 2.241, 1.149], [1.479, 0.328, 10.258], [4.777, 2.374, 11.819], [0.391, 5.1, 1.958], [8.292, 13.86, 8.241]], "Ge": [[0.034, 6.628, 12.836], [13.318, 7.748, 2.909], [4.606, 13.876, 10.408], [6.002, 10.783, 9.495], [3.805, 2.299, 4.879], [13.771, 2.573, 7.767]], "Se": [[7.548, 9.655, 8.186], [0.152, 10.368, 1.389], [14.192, 0.046, 8.458], [12.456, 14.105, 1.735], [0.367, 4.578, 11.52], [9.208, 12.654, 13.852], [4.426, 3.724, 6.659], [4.037, 9.579, 9.003], [8.212, 1.724, 7.1], [2.767, 10.011, 4.723], [3.629, 5.363, 9.548], [10.473, 11.166, 10.594], [5.435, 0.188, 12.515], [7.506, 3.935, 4.21], [0.63, 2.786, 1.236], [12.866, 12.406, 12.798], [2.659, 12.485, 10.817], [0.47, 0.849, 12.355], [13.185, 8.725, 5.28], [5.287, 0.448, 4.745], [9.174, 5.304, 13.993], [13.353, 6.067, 8.14], [1.496, 1.791, 5.175], [10.729, 8.17, 7.973], [5.882, 13.004, 8.504], [1.97, 13.769, 0.413], [8.829, 8.322, 4.889], [7.154, 6.06, 7.862], [8.724, 0.271, 3.215], [6.565, 11.162, 11.746], [14.083, 12.62, 4.831], [5.499, 7.172, 4.413], [8.848, 0.281, 10.407], [12.992, 5.957, 0.358], [5.827, 5.787, 1.057], [12.432, 1.711, 5.891], [7.071, 2.012, 0.839], [3.198, 12.94, 6.876], [2.277, 7.445, 12.868], [3.507, 3.713, 13.369], [10.477, 4.861, 6.301], [3.725, 3.366, 2.776], [6.82, 3.596, 11.331], [2.785, 13.104, 2.588], [2.294, 6.786, 6.7]], "Te": [[13.336, 5.105, 4.183], [12.938, 8.241, 11.36], [10.823, 11.252, 2.901], [7.97, 9.267, 0.831], [11.096, 2.153, 13.161], [9.075, 11.828, 6.658], [9.953, 6.681, 3.318], [5.333, 12.364, 2.112], [11.514, 2.466, 9.473], [6.706, 11.647, 4.596], [6.309, 7.406, 11.697], [10.831, 3.388, 2.708], [10.346, 4.858, 10.465], [9.07, 7.601, 11.604], [10.478, 13.463, 4.706], [0.067, 10.619, 8.276], [0.556, 7.753, 9.279], [10.794, 9.036, 0.519], [4.407, 10.004, 0.92], [3.576, 1.821, 9.489], [1.898, 7.188, 2.305]]}}, "run_times": ["melt and quench on a learned NEP in LAMMPS, and an anneal on PET-MAD-S 1.6, 6 runs (100 atoms): 1,386 to 1,700 s each on 4 vCPUs (AMD EPYC).", "r²SCAN+rVV10 relaxation in VASP, 6 runs (100 atoms): 376 to 1,137 s each on 16 vCPUs (AMD EPYC).", "r²SCAN response to a field in VASP, with no result, 2 runs: 81 to 109 s each on 16 vCPUs (AMD EPYC, Intel Xeon).", "r²SCAN+rVV10 elastic constants in VASP, 6 runs (100 atoms): 906 to 2,026 s each on 16 vCPUs (AMD EPYC).", "HSE06 levels in VASP, 4 runs (100 atoms): 146 to 228 s each on 16 vCPUs (AMD EPYC, Intel Xeon).", "r²SCAN optical spectrum in VASP, 4 runs (100 atoms): 565 to 660 s each on 16 vCPUs (AMD EPYC).", "r²SCAN response to a field in VASP, 2 runs (100 atoms): 2,339 to 3,448 s each on 16 vCPUs (AMD EPYC).", "r²SCAN+rVV10 force constants in VASP, 2 runs (100 atoms): 578 to 762 s each on 16 vCPUs (AMD EPYC)."]}